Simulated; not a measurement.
{"material": "amorphous SiO₂/largely crystalline HfO₂ with an oxide layer of 50% Nb and 50% Tb", "family": "dipole layers between amorphous silica and largely crystalline hafnia", "design": {"dopant": "Nb", "codopant": "Tb", "share": 50}, "added_cations_1e14_per_cm2": {"Nb": 3.63, "Tb": 3.63}, "method": "Learned potentials made this structure. NEP89 quenched the two films, and PET-MAD relaxed them, and then, with every mass set to 25 u, melted the middle of the stack at 5000 K, held it at 3200 K for 4.5 ps, cooled it to 1400 K in 9 ps and then to 100 K, and relaxed it. r²SCAN in our DFT code at 500 eV (PAW, Γ point, dipole correction) then relaxed it for up to 12 steps, towards 0.12 eV/Å. Atoms tagged 0 stayed where the potentials put them, and those tagged 2 moved as one body. The undoped stacks' and crystalline oxides' values were calculated beforehand in our DFT code, with the same PAW files. A threshold shift is the vacuum step of a blank, which is the same stack with a layer of HfO₂, less this stack's. The learned potential is poor for open 4f shells, so it melted Y in place of Tb, and only the DFT relaxation tells the two apart. There Tb is trivalent, with its 4f electrons held in the core, so their levels are left out of the gap.", "check_against_measurements": "This method missed its check: for six elements, differences between mean shifts were 0.32 V off, where 0.25 was allowed and predicting no change gives 0.44. That supports a large change's direction, and not its size. The other quantities are unchecked. No measured shift was compared for Nb. No measured shift was compared for Tb.", "limits": "There is no silicon channel, gate metal or fixed charge, and the layer was put at the interface by hand. The potentials have no explicit long-range electrostatics. PET-MAD's energies favour large dipoles more than r²SCAN's do, so it probably exaggerates differences between layers. The slab's free faces can set its gap. The melt's height is fixed by an assumed volume for each oxide, which the added thickness mostly repeats.", "note": "This is one small glass. Its step scatters from glass to glass by 0.6 to 1.2 V, depending on the layer, so only the mean of many is a prediction. A state's shares are as our DFT code divides it among the atoms, and another division would give other shares.", "caution": "Some of these results are doubtful; see the notes after them.", "zero_of_the_shifts": "The blank only adds HfO₂ to HfO₂, which should shift nothing, yet its vacuum step lies 0.26 ± 0.05 V from that of the stack with no layer, for an unknown cause. So the zero of these shifts is unsure by about that much, and those from the blank were mostly more negative than the measured ones. This layer's mean shift is negative from the blank and positive from the stack with no layer, so the calculation doesn't show which way it moves a threshold.", "threshold_shift_of_all_cells_V": {"mean": -0.138, "standard_error": 0.072, "cells": 128, "mean_from_the_stack_with_no_layer": 0.127}, "r2SCAN": {"vacuum_step_hafnia_less_silica_eV": -2.046, "slab_gap_eV": 3.884, "highest_filled_state_shares": {"Si": 0.03, "O": 0.95, "Hf": 0.0, "Nb": 0.01, "Tb": 0.01}, "lowest_empty_state_shares": {"Si": 0.02, "O": 0.3, "Hf": 0.01, "Nb": 0.66, "Tb": 0.01}, "threshold_shift_V": 0.205, "largest_force_left_eV_per_angstrom": 0.098, "dopants": {"Nb": {"effective_coordination_number": 4.78, "oxygen_bond_angstrom": 1.921, "share_of_its_oxygens_on_Si": 0.53, "share_of_its_oxygens_on_Hf": 0.26}, "Tb": {"effective_coordination_number": 5.52, "oxygen_bond_angstrom": 2.286, "share_of_its_oxygens_on_Si": 0.38, "share_of_its_oxygens_on_Hf": 0.52}}, "Si_O_Si_bridges": 40, "oxygens_on_one_Si": 16, "O_O_bonds": 0}, "structure_from_the_learned_potentials": {"cell_angstrom": [10.5, 10.5, 30.0], "elements": "Si O O O O Si Si O O O Si O Si O O Si Si O Si Si O O O O O O O Si O O Si O O O O O O O Si O Si Si O O Si O Si O O O O Si O O O O Si O O O Si O O Si O O Si O O Si Si Si O O O O Hf O O Hf Hf O O O O O Hf O O O O O Hf O O O Hf O O O O O O Hf O O Hf Hf Hf O O O O O Hf O O Hf Hf Hf O O Hf O O Hf O O O O Hf Hf O O Hf O Hf O Hf Hf O Hf Hf O O Nb Nb O O O O Tb O Nb O O Tb O Nb O Tb Tb O O O O O O", "tags": "111110100100100011010101010011010011110010011010100100100001111001011011112111211211121112121122212211112122121221111112222221212122112222122222111111111111111111111111", "positions_angstrom": [[9.96, 5.806, 12.552], [7.882, 7.674, 10.52], [2.44, 8.483, 11.569], [1.606, 1.214, 14.911], [8.926, 5.437, 18.974], [1.683, 9.349, 6.086], [9.108, 6.857, 9.798], [3.358, 4.165, 8.682], [4.925, 0.256, 5.843], [3.682, 5.172, 15.379], [9.61, 0.079, 6.27], [5.833, 0.377, 8.31], [4.727, 2.396, 10.988], [0.012, 7.313, 8.962], [5.95, 8.423, 5.514], [5.747, 9.278, 8.58], [7.752, 2.128, 10.126], [9.004, 6.933, 13.286], [7.364, 8.308, 6.358], [7.795, 4.09, 12.319], [2.105, 6.207, 7.929], [0.904, 5.925, 13.168], [8.967, 1.576, 6.092], [3.97, 2.602, 15.003], [4.511, 8.769, 7.635], [7.441, 9.412, 12.25], [7.072, 8.589, 7.941], [4.584, 9.181, 6.04], [8.485, 0.866, 10.839], [4.402, 3.964, 11.325], [1.116, 0.447, 8.391], [9.275, 4.392, 12.926], [8.209, 4.13, 6.782], [3.106, 8.949, 5.363], [6.708, 0.435, 15.712], [3.398, 6.035, 12.487], [6.14, 2.113, 10.299], [5.751, 9.188, 10.145], [8.014, 2.541, 7.014], [8.266, 6.064, 8.682], [3.115, 3.722, 15.845], [0.682, 6.831, 7.557], [0.907, 7.991, 6.479], [10.234, 9.622, 11.89], [6.616, 8.404, 11.274], [1.533, 2.036, 8.376], [8.758, 10.411, 12.148], [8.243, 2.182, 8.586], [1.94, 4.873, 10.593], [2.145, 10.183, 7.398], [6.48, 2.259, 6.606], [1.329, 9.749, 11.384], [10.131, 0.107, 7.828], [10.202, 5.732, 6.901], [9.033, 0.766, 16.24], [7.892, 6.78, 6.189], [8.597, 5.654, 7.133], [3.987, 2.076, 7.416], [8.492, 9.428, 5.95], [8.421, 8.951, 15.006], [2.944, 4.559, 11.868], [3.62, 6.679, 9.955], [8.126, 3.528, 10.84], [5.31, 1.259, 7.047], [0.48, 10.253, 5.392], [3.548, 1.891, 9.994], [3.064, 2.584, 8.614], [1.273, 10.249, 9.846], [5.24, 7.718, 11.93], [2.675, 5.5, 9.249], [3.678, 7.325, 11.474], [7.99, 10.005, 16.144], [3.823, 0.182, 20.974], [1.507, 3.804, 15.737], [1.961, 9.28, 22.824], [0.22, 0.218, 20.967], [7.075, 9.499, 19.237], [3.661, 7.939, 20.772], [8.96, 9.28, 22.822], [3.689, 9.414, 19.242], [1.956, 6.788, 20.368], [3.712, 8.954, 24.636], [3.737, 10.134, 17.114], [1.959, 5.176, 18.986], [0.825, 2.634, 18.065], [1.957, 1.308, 22.622], [0.075, 4.102, 19.197], [3.579, 2.717, 20.394], [3.743, 5.446, 20.9], [5.46, 4.029, 22.822], [7.177, 2.724, 20.858], [8.961, 4.032, 22.826], [5.427, 6.863, 20.489], [1.931, 0.486, 12.252], [3.71, 1.262, 24.576], [0.209, 6.514, 24.587], [3.712, 10.393, 23.106], [8.864, 0.088, 19.126], [7.211, 6.512, 24.582], [1.962, 4.032, 22.821], [0.222, 5.393, 20.96], [0.249, 2.746, 20.67], [8.813, 2.933, 18.967], [5.456, 1.588, 20.524], [0.213, 3.702, 24.635], [7.19, 5.413, 20.994], [5.46, 7.808, 24.212], [0.21, 10.395, 23.107], [7.222, 4.136, 19.397], [7.209, 3.703, 24.637], [5.518, 0.357, 18.884], [0.21, 8.956, 24.635], [8.958, 1.309, 22.625], [7.105, 0.201, 20.975], [3.864, 4.261, 19.146], [3.583, 3.312, 17.355], [5.635, 2.923, 18.844], [8.946, 1.516, 20.509], [9.016, 6.669, 20.573], [8.96, 7.809, 24.213], [8.962, 6.56, 22.628], [3.712, 6.512, 24.584], [5.46, 2.557, 24.212], [5.458, 1.308, 22.626], [0.21, 1.262, 24.578], [1.891, 1.516, 20.595], [7.209, 8.954, 24.636], [2.16, 8.135, 18.792], [5.458, 6.556, 22.628], [5.396, 8.286, 18.999], [8.96, 2.557, 24.211], [1.96, 7.81, 24.216], [9.348, 3.044, 15.406], [7.417, 7.914, 20.436], [0.211, 5.147, 23.113], [5.461, 9.279, 22.82], [3.711, 5.146, 23.111], [7.211, 1.261, 24.583], [0.331, 1.949, 16.291], [7.211, 5.144, 23.11], [1.959, 6.56, 22.631], [1.961, 2.557, 24.208], [7.212, 10.395, 23.109], [3.71, 3.703, 24.636], [7.756, 9.049, 17.409], [7.912, 2.031, 14.89], [2.432, 9.937, 15.779], [0.068, 7.841, 20.235], [9.817, 6.03, 10.971], [6.751, 5.268, 12.547], [2.457, 3.379, 12.865], [5.145, 1.603, 16.891], [5.518, 5.46, 18.995], [8.542, 7.063, 15.072], [4.576, 1.58, 12.375], [7.126, 2.966, 13.342], [0.358, 9.584, 18.873], [0.875, 10.397, 16.841], [2.987, 1.49, 13.431], [3.678, 10.477, 14.374], [5.739, 4.651, 14.375], [1.564, 6.097, 15.117], [7.038, 6.073, 15.415], [2.131, 0.302, 19.113], [2.114, 8.209, 15.364], [8.721, 0.827, 13.489], [6.57, 3.027, 15.868], [10.022, 6.505, 15.973]]}, "structure_after_r2SCAN": {"cell_angstrom": [10.5, 10.5, 30.0], "elements": "Si O O O O Si Si O O O Si O Si O O Si Si O Si Si O O O O O O O Si O O Si O O O O O O O Si O Si Si O O Si O Si O O O O Si O O O O Si O O O Si O O Si O O Si O O Si Si Si O O O O Hf O O Hf Hf O O O O O Hf O O O O O Hf O O O Hf O O O O O O Hf O O Hf Hf Hf O O O O O Hf O O Hf Hf Hf O O Hf O O Hf O O O O Hf Hf O O Hf O Hf O Hf Hf O Hf Hf O O Nb Nb O O O O Tb O Nb O O Tb O Nb O Tb Tb O O O O O O", "tags": "111110100100100011010101010011010011110010011010100100100001111001011011112111211211121112121122212211112122121221111112222221212122112222122222111111111111111111111111", "positions_angstrom": [[10.022, 5.805, 12.522], [7.923, 7.682, 10.521], [2.494, 8.493, 11.561], [1.707, 1.199, 14.967], [9.129, 5.566, 19.182], [1.683, 9.349, 6.086], [9.12, 6.843, 9.793], [3.358, 4.165, 8.682], [4.925, 0.256, 5.843], [3.868, 5.162, 15.39], [9.61, 0.079, 6.27], [5.833, 0.377, 8.31], [4.762, 2.404, 10.989], [0.012, 7.313, 8.962], [5.95, 8.423, 5.514], [5.747, 9.278, 8.58], [7.798, 2.09, 10.137], [9.082, 6.944, 13.26], [7.364, 8.308, 6.358], [7.917, 4.019, 12.353], [2.105, 6.207, 7.929], [0.984, 5.95, 13.086], [8.967, 1.576, 6.092], [4.073, 2.549, 15.151], [4.511, 8.769, 7.635], [7.487, 9.377, 12.278], [7.072, 8.589, 7.941], [4.584, 9.181, 6.04], [8.513, 0.81, 10.842], [4.441, 3.972, 11.313], [1.116, 0.447, 8.391], [9.384, 4.385, 12.955], [8.209, 4.13, 6.782], [3.106, 8.949, 5.363], [6.896, 0.401, 15.874], [3.442, 6.045, 12.498], [6.186, 2.117, 10.326], [5.796, 9.198, 10.149], [8.014, 2.541, 7.014], [8.266, 6.064, 8.682], [3.289, 3.749, 15.949], [0.682, 6.831, 7.557], [0.907, 7.991, 6.479], [10.297, 9.601, 11.898], [6.656, 8.401, 11.273], [1.533, 2.036, 8.376], [8.813, 10.362, 12.15], [8.243, 2.182, 8.586], [1.975, 4.865, 10.616], [2.145, 10.183, 7.398], [6.48, 2.259, 6.606], [1.385, 9.76, 11.389], [10.131, 0.107, 7.828], [10.202, 5.732, 6.901], [9.244, 0.726, 16.311], [7.892, 6.78, 6.189], [8.597, 5.654, 7.133], [3.987, 2.076, 7.416], [8.492, 9.428, 5.95], [8.546, 8.865, 15.216], [2.999, 4.562, 11.883], [3.637, 6.669, 9.953], [8.248, 3.447, 10.883], [5.31, 1.259, 7.047], [0.48, 10.253, 5.392], [3.581, 1.9, 9.995], [3.064, 2.584, 8.614], [1.299, 10.273, 9.857], [5.284, 7.696, 11.909], [2.675, 5.5, 9.249], [3.718, 7.322, 11.464], [8.184, 9.98, 16.317], [4.022, 0.317, 21.184], [1.688, 3.819, 15.798], [2.173, 9.433, 23.042], [0.436, 0.35, 21.181], [7.284, 9.63, 19.458], [3.859, 8.071, 20.974], [9.171, 9.433, 23.04], [3.887, 9.526, 19.417], [2.161, 6.904, 20.569], [3.923, 9.107, 24.855], [3.928, 10.203, 17.243], [2.167, 5.288, 19.196], [0.908, 2.806, 18.121], [2.169, 1.46, 22.84], [0.276, 4.218, 19.351], [3.78, 2.844, 20.56], [3.958, 5.572, 21.099], [5.672, 4.181, 23.04], [7.358, 2.863, 21.086], [9.173, 4.185, 23.044], [5.632, 6.992, 20.697], [2.002, 0.48, 12.289], [3.922, 1.414, 24.795], [0.421, 6.666, 24.805], [3.924, 10.546, 23.324], [9.062, 0.255, 19.348], [7.422, 6.665, 24.8], [2.173, 4.185, 23.039], [0.425, 5.523, 21.178], [0.509, 2.866, 20.812], [8.997, 3.064, 19.214], [5.655, 1.716, 20.72], [0.425, 3.855, 24.854], [7.397, 5.554, 21.214], [5.672, 7.961, 24.43], [0.421, 10.548, 23.325], [7.418, 4.266, 19.626], [7.421, 3.855, 24.856], [5.715, 0.474, 19.082], [0.421, 9.109, 24.854], [9.17, 1.461, 22.844], [7.307, 0.336, 21.19], [4.073, 4.386, 19.308], [3.798, 3.47, 17.484], [5.842, 3.048, 19.031], [9.16, 1.661, 20.727], [9.237, 6.795, 20.781], [9.171, 7.961, 24.431], [9.173, 6.712, 22.846], [3.924, 6.665, 24.802], [5.672, 2.709, 24.43], [5.67, 1.46, 22.844], [0.422, 1.415, 24.797], [2.124, 1.617, 20.812], [7.42, 9.106, 24.855], [2.367, 8.245, 18.993], [5.67, 6.708, 22.847], [5.607, 8.414, 19.22], [9.172, 2.71, 24.43], [2.171, 7.962, 24.434], [9.497, 2.985, 15.397], [7.637, 8.046, 20.647], [0.422, 5.3, 23.331], [5.673, 9.431, 23.038], [3.923, 5.299, 23.329], [7.423, 1.414, 24.801], [0.495, 2.001, 16.363], [7.423, 5.297, 23.329], [2.171, 6.712, 22.85], [2.172, 2.71, 24.426], [7.423, 10.548, 23.327], [3.922, 3.856, 24.854], [8.017, 9.139, 17.67], [8.068, 1.94, 14.93], [2.612, 9.977, 15.898], [0.28, 7.971, 20.44], [9.816, 5.976, 10.943], [6.845, 5.177, 12.565], [2.557, 3.398, 12.934], [5.335, 1.665, 17.043], [5.719, 5.595, 19.202], [8.716, 6.992, 15.077], [4.622, 1.61, 12.398], [7.284, 2.89, 13.395], [0.547, 9.717, 19.05], [1.108, 10.512, 17.015], [3.056, 1.487, 13.482], [3.781, 10.479, 14.428], [5.909, 4.58, 14.441], [1.788, 6.118, 15.008], [7.234, 5.993, 15.46], [2.341, 0.433, 19.296], [2.254, 8.244, 15.523], [8.812, 0.734, 13.526], [6.738, 2.98, 15.911], [10.229, 6.397, 15.888]]}, "notes_on_the_results": {"known_limit": "Where our DFT code holds a lanthanide's 4f shell in the core, it uses pslibrary's PAW files with an added f projector. That projector was set by agreement with VASP, so a repeat in VASP isn't wholly independent. "}, "run_times": ["melt and quench of 2 cells with the learned potential PET-MAD, 64 runs (168 atoms): 2,110 to 5,756 s each on 4 vCPUs (AMD EPYC, Intel Xeon).", "r²SCAN relaxation in our DFT code, 128 runs (168 atoms): 141 to 1,227 s each on 16 vCPUs (AMD EPYC, Intel Xeon).", "HSE06 single point in our DFT code, 4 runs (168 atoms): 643 to 1,823 s each on 16 vCPUs (AMD EPYC, Intel Xeon)."]}